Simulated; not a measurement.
{"formula": "LuPt2Cu3", "space_group": "R3m", "property": "plasma frequency and Fermi velocity", "method": {"name": "r²SCAN", "program": "The DFT code and BoltzTraP2 26.3.1", "known_error": "In our tests on 28 metals, its plasma frequencies missed the measured ones by 13% in the median and were mostly too high, most of all in the magnets Fe and FeSn, at 1.7 and 2.6 times the measured."}, "notes": ["BoltzTraP2 interpolated the bands from 264 irreducible k-points. The sums over the Fermi surface are at 300 K, without spin–orbit coupling. The plasma frequency is Drude's, unscreened. All electrons are taken to have one mean free path λ, which isn't calculated. Correlations that make electrons heavier are left out."], "structure": {"cell": {"a": 4.917, "c": 12.764}, "sites": [["Lu", "3a", 0, 0, 0], ["Pt", "3a", 0, 0, 0.2286], ["Pt", "3a", 0, 0, 0.6311], ["Cu", "9b", 0.1662, 0.8338, 0.4644]], "relaxed_in": "r²SCAN", "starting_structure": "a calculated one, made by putting other elements into a structure from the Materials Project or the Crystallography Open Database and relaxing it with the learned potential PET-OMat"}, "values": {"plasma_frequency_eV": 4.16, "rms_fermi_velocity_1e5_m_per_s": 5.78, "resistivity_times_mean_free_path_1e-16_ohm_m2": 16.8, "lowest_plasma_frequency_eV": 4.02, "highest_plasma_frequency_eV": 4.23, "resistivity_times_mean_free_path_along_best_axis_1e-16_ohm_m2": 16.2, "resistivity_times_mean_free_path_along_worst_axis_1e-16_ohm_m2": 18.1}, "ground_state": {"method": "r²SCAN", "program": "dft", "energy_above_hull_meV_per_atom": 33, "magnetic_order": "none"}, "notes_on_the_results": {"notes": ["The plasma frequency is 4.23 eV in the ab plane and 4.02 along c, with a root mean square of 4.16. On their own k-mesh, these sums have 0.29 states per eV and atom at the Fermi level.", "The resistivity times λ is 16.2 × 10⁻¹⁶ Ω m² in the ab plane and 18.1 along c, with a harmonic mean of 16.8."]}, "run_times": {"this_property": ["r²SCAN single point with band energies, 3 runs (6 atoms, 8×8×8 k-mesh): from 23 s (bands at 111 k-points) to 47 s (bands at 320 k-points) on 4 vCPUs (Intel Xeon), summing to 1.8 min.", "BoltzTraP2, band interpolation and Boltzmann transport, 2 runs (6 atoms, 4 bands): 5 s (111 irreducible k-points) and 5 s (264 irreducible k-points) on 4 vCPUs (AMD EPYC).", "Together these used 7.9 vCPU-minutes."]}}